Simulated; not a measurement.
{"formula": "MgAlIO6", "space_group": "P-31c", "property": "Bader charges", "method": {"name": "r²SCAN, with Bader's analysis of the density", "program": "our DFT code", "known_error": "In our tests on over 100 crystals, our DFT code's and VASP's mean charges of an element differed by 0.01 e in the median, and by about 0.3 e at most, in perchlorates, where our DFT code's match a calculation with all the electrons."}, "notes": ["A Bader charge is not an oxidation state: in a salt it's usually smaller, and in an alloy it also counts how the atoms share the space.", "Our own script averages the atoms' charges, and gives any maximum of the density on a bond between two like atoms of a non-metal or metalloid to those atoms.", "The values leave out spin–orbit coupling.", "The remaining notes are on the crystal's structure and ground state.", "The gap in r²SCAN is typically 20 to 30% too narrow, by our tests."], "structure": {"cell": {"a": 4.92, "c": 9.071}, "sites": [["Mg", "2b", 0, 0, 0], ["Al", "2c", "1/3", "2/3", 0.25], ["I", "2d", "2/3", "1/3", 0.25], ["O", "12i", 0.0036, 0.3598, 0.6364]], "relaxed_in": "r²SCAN", "starting_structure": "a calculated one from the Alexandria database"}, "values": {"mean_charges_e": {"Mg": 1.79, "Al": 2.59, "I": 3.69, "O": -1.35}, "mean_basin_volumes_Å3": {"Mg": 5.1, "Al": 3.1, "I": 8.2, "O": 13.1}}, "ground_state": {"method": "r²SCAN", "program": "our DFT code", "energy_above_hull_meV_per_atom": 0, "magnetic_order": "none"}, "run_times": {"this_property": ["Our DFT code, r²SCAN single point with Bader charges (18 atoms, 256 k-points): 32 s on 4 vCPUs (Intel Xeon)."]}}